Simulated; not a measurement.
{"formula": "Cs2Ce2PaS6", "space_group": "C2/m", "property": "magnetic ground state among collinear orders", "method": {"name": "r²SCAN+rVV10", "program": "dft", "known_error": "On compounds of Ce, Yb and the actinides in our tests, it told rightly whether a magnet has a net moment or is an antiferromagnet in 29 of 41, and gave moments to 30 of 43 that have no magnetic order. Its competing phases and elements may have used any of our builds. Put on one zero, their energies agreed within 0.13 meV per atom in nine of ten, but about one magnetic run in fifty ended in another state."}, "notes": ["The moments are spins alone, and a site's is that within a sphere whose radius is about 0.4 of its atom's shortest bond.", "The values with spin–orbit coupling rest on a further run, with no atom moved and the spins started along c. All the others leave it out. A small change in Ce's spin doesn't show that the coupling matters little.", "Few compounds of Pa have been made, so a missing competing phase is likelier than usual.", "r²SCAN leaves the 4f electron of trivalent Ce at the Fermi level, which can make an insulator a metal. A partly filled 4f shell has several states in r²SCAN, and a calculation can end in one that is up to 0.1 eV per atom above the lowest.", "A partly filled 5f shell has several states in r²SCAN, and a calculation can end in one that is up to 0.1 eV per atom above the lowest, with another gap and another ranking of the magnetic orders.", "The moments on protactinium are the spins alone, without the orbital moment, which opposes the spin and is usually as large or larger. The real moments on protactinium, and their order, may be quite different, or they may vanish.", "r²SCAN puts the filled 5f levels of protactinium too high and the empty ones too low, so the real gap may be much wider than r²SCAN's.", "With spin–orbit coupling a gap in r²SCAN+rVV10 is usually too narrow, so it needn't be nearer the real one than the gap without.", "The moment on Ce is the spin alone, without the orbital moment, which opposes the spin and is usually larger."], "caution": "Some of these results are doubtful; see the notes after them.", "values": {"magnetic_order": "ferromagnetic", "kind_of_order_is_decided_in_this_method": false, "net_moment_μB_per_formula_unit": 3.0, "magnetisation_T": 0.095, "site_moments_μB": {"Ce": 1.0, "Pa": 0.89}, "with_spin_orbit": {"sizes_of_spin_moments_μB": {"Ce": 0.99, "Pa": 0.8}, "net_spin_moment_μB_per_formula_unit": 2.91}, "without_it_on_the_same_k_points": {"sizes_of_spin_moments_μB": {"Ce": 1.0, "Pa": 0.89}, "net_spin_moment_μB_per_formula_unit": 3.0}, "list_of_orders": [{"order": "parallel spins with another filling of the orbitals", "energy_meV_per_magnetic_atom": -67}, {"order": "spins opposed in half of the Pa–Pa pairs at 7.23 Å, 1/3 of the Ce–Pa pairs at 4.18 Å and half at 8.47 Å", "energy_meV_per_magnetic_atom": -67}, {"order": "spins opposed in all of the Pa–Pa pairs at 7.23 Å, 1/3 of the Ce–Pa pairs at 4.18 Å and all at 8.47 Å", "energy_meV_per_magnetic_atom": -66}, {"order": "Ce opposed to Pa (spins opposed in none of the Pa–Pa pairs at 7.23 Å, all of the Ce–Pa pairs at 4.18 Å and all at 8.47 Å)", "energy_meV_per_magnetic_atom": -66}, {"order": "parallel spins", "energy_meV_per_magnetic_atom": 0}]}, "structure": {"cell": {"a": 7.258, "b": 12.505, "c": 8.497, "beta": 106.83}, "sites": [["Cs", "4g", 0, 0.1698, 0], ["Ce", "4h", 0, 0.3341, 0.5], ["Pa", "2c", 0, 0, 0.5], ["S", "4i", 0.2567, 0, 0.3186], ["S", "8j", 0.2211, 0.1614, 0.681]], "relaxed_in": "r²SCAN+rVV10", "starting_structure": "a calculated one from the Alexandria database"}, "ground_state": {"method": "r²SCAN+rVV10", "program": "dft", "energy_above_hull_meV_per_atom": 26}, "notes_on_the_results": {"notes": ["By their coarse meshes of k-points, the list's energies can be several meV off.", "The magnetic order is undecided, since the lowest states are too close to rank with confidence. One of them has a net moment of 1.0 μB per formula unit, and the values are for another.", "This is the lowest state found from 12 collinear starts. The list's distances and energies, per Ce or Pa atom, are from rougher runs with fewer k-points, on the structure relaxed from parallel spins. With the full k-points, and relaxed only where that promised a gain, the best other state, with Ce opposed to Pa, lies 0.6 meV per Ce or Pa atom higher. The list leaves out further states, from −66 up.", "The rougher runs and the final ones disagree by far more than their k-points explain, so they probably reached different fillings of the orbitals. So the differences from parallel spins in the list aren't couplings of the spins, and the order is in doubt."]}}